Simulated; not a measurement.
{"formula": "CoTi(PO4)2", "space_group": "P1", "property": "relaxed structure and formation energy", "method": {"name": "r²SCAN+U (U = 2.3 eV on Co and 1.4 eV on Ti)", "program": "dft", "known_error": "On oxides and halides with a U in our tests, it missed measured formation enthalpies by 0.03 eV per atom and volumes by 1% on average. Its competing phases and elements may have used any of our builds. Put on one zero, their energies agreed within 0.13 meV per atom in nine of ten, but about one magnetic run in fifty ended in another state."}, "notes": ["A learned potential took the relaxation's first steps, and DFT finished it. No distortion of lower symmetry was looked for, except any that an order of spins or orbitals brings, so the crystal may be unstable against one.", "The hull is built from a list of measured and predicted phases of these elements, in the same method. Most of those were relaxed by a learned potential and then loosely by DFT, which in a few left the potential's cell as it was.", "The energies of the metals with a U, and of O₂, F₂ and Cl₂, each have a shift that is fitted to measured formation enthalpies.", "A label such as Co1 counts that element's sites, in the structure's order.", "The formation energy is relative to Co's fitted energy, Ti's fitted energy, black P (measured enthalpies usually start from red P or else from white P, which lies higher) and O₂'s fitted energy.", "In our tests on oxides, the gap in r²SCAN with a U missed measured ones by 0.5 eV on average, and was about as often too wide as too narrow.", "r²SCAN+U can choose the wrong magnetic order, or give one to a crystal that really has none.", "With a U, an order of the d orbitals can distort a crystal far more than it really does."], "caution": "Some of these results are doubtful; see the notes after them.", "structure": {"cell": {"a": 8.444, "b": 8.447, "c": 8.456, "alpha": 60.84, "beta": 60.92, "gamma": 60.99}, "sites": [["Co", "1a", 0, 0, 0], ["Co", "1a", 0.1379, 0.1357, 0.1435], ["Co", "1a", 0.4976, 0.4983, 0.5022], ["Ti", "1a", 0.352, 0.3504, 0.3541], ["Ti", "1a", 0.6425, 0.6416, 0.6455], ["Ti", "1a", 0.8555, 0.8529, 0.8571], ["P", "1a", 0.0437, 0.7431, 0.457], ["P", "1a", 0.2446, 0.5403, 0.953], ["P", "1a", 0.4551, 0.0416, 0.7476], ["P", "1a", 0.542, 0.9498, 0.2463], ["P", "1a", 0.7444, 0.4529, 0.0467], ["P", "1a", 0.9494, 0.2437, 0.5439], ["O", "1a", 0.0431, 0.8989, 0.2655], ["O", "1a", 0.0847, 0.7391, 0.9443], ["O", "1a", 0.1153, 0.309, 0.4958], ["O", "1a", 0.1854, 0.3874, 0.9809], ["O", "1a", 0.2415, 0.5832, 0.4436], ["O", "1a", 0.2637, 0.0396, 0.9042], ["O", "1a", 0.31, 0.4926, 0.1185], ["O", "1a", 0.39, 0.9784, 0.1852], ["O", "1a", 0.4069, 0.571, 0.7559], ["O", "1a", 0.441, 0.2396, 0.5878], ["O", "1a", 0.4937, 0.1148, 0.3127], ["O", "1a", 0.5184, 0.8875, 0.6628], ["O", "1a", 0.5702, 0.7524, 0.4091], ["O", "1a", 0.5839, 0.439, 0.2436], ["O", "1a", 0.6178, 0.9963, 0.8138], ["O", "1a", 0.6614, 0.5164, 0.891], ["O", "1a", 0.7407, 0.9417, 0.0864], ["O", "1a", 0.752, 0.4052, 0.5746], ["O", "1a", 0.8113, 0.6148, 0.0023], ["O", "1a", 0.8891, 0.6585, 0.52], ["O", "1a", 0.8999, 0.2607, 0.0469], ["O", "1a", 0.9423, 0.0823, 0.7417], ["O", "1a", 0.9762, 0.1845, 0.3915], ["O", "1a", 0.9986, 0.8087, 0.6199]], "relaxed_in": "r²SCAN+U (U = 2.3 eV on Co and 1.4 eV on Ti)", "before_relaxation": {"source": "a calculated one from the Materials Project", "space_group": "R3", "cell": {"a": 8.635, "c": 20.764}, "sites": [["Co", "3a", 0, 0, 0], ["Co", "3a", 0, 0, 0.1398], ["Co", "3a", 0, 0, 0.4993], ["Ti", "3a", 0, 0, 0.3535], ["Ti", "3a", 0, 0, 0.6419], ["Ti", "3a", 0, 0, 0.8558], ["P", "9b", 0.0001, 0.2922, 0.2461], ["P", "9b", 0.0019, 0.7059, 0.748], ["O", "9b", 0.0054, 0.1904, 0.3074], ["O", "9b", 0.007, 0.8147, 0.8083], ["O", "9b", 0.0194, 0.8345, 0.4216], ["O", "9b", 0.0216, 0.1855, 0.9215], ["O", "9b", 0.1357, 0.4688, 0.852], ["O", "9b", 0.1495, 0.6759, 0.3547], ["O", "9b", 0.1661, 0.4848, 0.2435], ["O", "9b", 0.1686, 0.6882, 0.7391]]}}, "values": {"formation_energy_eV_per_atom": -2.533, "energy_above_hull_meV_per_atom": 22, "band_gap_eV": 1.66, "gap_is_direct": false, "least_direct_gap_eV": 1.7, "density_g_per_cm3": 3.4, "volume_Å3_per_atom": 12.09, "magnetic_order": "ferrimagnetic", "kind_of_order_is_decided_in_this_method": false, "net_moment_μB_per_formula_unit": 1.0, "dimensions_of_bonding": 3, "is_polar": true, "nearest_neighbours_Å": {"P–O": 1.48, "Ti–O": 1.86, "Co–O": 1.99}, "neighbours": {"Co1": "6 O at 2.11 to 2.18 Å [CoO₆ octahedron, angles 72 to 105°]", "Co2": "6 O at 1.99 to 2.14 Å [CoO₆ octahedron, angles 79 to 101°]", "Co3": "6 O at 2.15 to 2.19 Å", "Ti1 and Ti3": "6 O at 1.86 to 2.07 Å [TiO₆ octahedron, uneven bonds, angles 76 to 97°]", "Ti2": "6 O (3 at 1.86, 1 at 2.00 and 2 at 2.01 Å) [TiO₆ octahedron, angles 80 to 97°]", "P1, P2, P3, P4, P5 and P6": "4 O at 1.48 to 1.56 Å", "O1, O6 and O21": "1 P at 1.51 Å and 2 Co at 2.11 to 2.14 Å", "O2, O5, O9, O10, O13, O14, O17, O18 and O22": "1 P at 1.55 to 1.56 Å, 1 Ti at 2.00 to 2.07 Å and 1 Co at 2.15 to 2.19 Å", "O3, O7, O11, O12, O15, O16, O19, O20 and O24": "1 P at 1.53 to 1.55 Å and 1 Ti at 1.86 to 1.89 Å (P–O–Ti 154 to 156°)", "O4, O8 and O23": "1 P at 1.48 Å and 1 Co at 1.99 to 2.00 Å (P–O–Co 149 to 150°)"}, "shortest_distances_of_other_pairs_Å": {"Co–Co": 2.86, "Co–Ti": 2.96}, "lowest_mixture_of_other_formulas": [{"formula": "CoTi4(PO4)6", "space_group": "R-3", "share_of_atoms": 0.729, "formation_energy_eV_per_atom": -2.745, "structure_is_from": "the Materials Project"}, {"formula": "Co3(PO4)2", "space_group": "P2_1/c", "share_of_atoms": 0.271, "formation_energy_eV_per_atom": -2.041, "structure_is_from": "the Materials Project"}], "energy_above_that_mixture_meV_per_atom": 22}, "notes_on_the_results": {"notes": ["The crystal's structure is within 0.1 Å of space group R3.", "The crystal's relaxation began in space group R3 with 36 atoms in the primitive cell, and didn't keep that symmetry.", "Through its 6 O, Co1 shares faces with 1 Co and 1 Ti, and corners with 6 P. Through its 6 O, Co2 shares a face with 1 Co, and corners with 6 P. Through its 6 O, Co3 shares faces with 2 Ti, and corners with 6 P. Through its 6 O, each Ti shares a face with 1 Co, and corners with 6 P. Through its 4 O, each P shares corners with 3 Co and 3 Ti.", "No other structure of this formula was found to lie lower.", "The magnetic order is undecided, since the lowest states are too close to rank with confidence.", "Occupations of the d shells' natural orbitals, out of 1 for each spin, with U = 2.3 eV on Co and 1.4 eV on Ti: Co1, majority 1.00 × 3, 0.99 × 2 and minority 1.00, 0.99, 0.09 × 2, 0.03; Co2, majority 1.00 × 3, 0.99 × 2 and minority 0.99 × 2, 0.10 × 2, 0.04; Co3, majority 1.00 × 4, 0.99 and minority 1.00, 0.99, 0.09 × 2, 0.02; Ti1, 0.27 × 2, 0.18 × 2, 0.15 in both spins. Other sites are left out.", "The electrons with a U may settle in several states, and this is the lowest that a search found in this cell. The orbitals with a U have less symmetry than the starting structure, and the atoms were free to follow.", "The band gap is indirect, from the zone-boundary point k = (0.5, 0.5, 0) to Γ. Both edges of the gap belong to the majority spin. The least direct gap within one spin lies at Γ. Here k is in the reciprocal axes of the conventional cell."]}, "run_times": {"relaxation_and_ground_state": ["The learned potential PET-OMat, first guess at the structure, which DFT may not use (36 atoms): 11 s on 4 vCPUs (AMD EPYC).", "r²SCAN+U single point, 3 runs (36 atoms, 3×3×3 k-mesh, spin-polarised): 47 s to 8.9 min each on 16 vCPUs (Intel Xeon), summing to 17 min.", "r²SCAN+U search for the lowest filling of the orbitals, 3 runs (36 atoms, spin-polarised, light settings): from 3.1 min to 26 min (both of those: 8 k-points) on 4 vCPUs (Intel Xeon), summing to 49 min.", "r²SCAN+U single point, 47 runs: from 24 s (36 atoms, 3×3×3 k-mesh, spin-polarised) to 8.5 min (72 atoms, 72 k-points, spin-polarised) on 16 vCPUs, summing to 67 min.", "r²SCAN+U relaxation, 7 runs (spin-polarised): from 2.4 min (36 atoms, 3×3×3 k-mesh, 6 steps) to 19 min (72 atoms, 72 k-points, 2 steps) on 16 vCPUs (Intel Xeon), summing to 50 min.", "r²SCAN+U single point with band energies, 2 runs (36 atoms, 144 k-points, spin-polarised): 3.0 min (bands at 22 k-points) and 5.0 min (bands at 120 k-points) on 16 vCPUs (Intel Xeon).", "Together these used 41 vCPU-hours."]}}